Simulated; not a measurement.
{"formula": "GeAs2Se4", "space_group": "R-3m", "property": "refractive index and optical absorption", "method": {"name": "r²SCAN+rVV10 by independent particles, moved to HSE06's gap, without excitons, local fields, phonons or spin–orbit coupling", "program": "dft", "known_error": "In our tests on 54 crystals with direct gaps over 1.2 eV, it missed the refractive index measured below the gap by 3% on average, while Abbe numbers were about a quarter too high, and absorption near the edge was often only half the measured."}, "notes": ["Local fields would lower the index and the absorption most for light polarised perpendicular to its layers. In our tests on four layered semiconductors, that index less the one within the layers was 0.2 to 0.6 too high, so a large birefringence may be half the real one, and a small one many times too small or of the wrong sign.", "Coordinates of k are in the reciprocal axes of the conventional cell."], "caution": "Some of these results are doubtful; see the notes after them.", "values": {"refractive_index_at_long_wavelengths": 5.79, "electronic_permittivity": 33.6, "refractive_index_at_589_nm": 6.17, "refractive_index_at_589_nm_by_polarisation": {"across c": 5.26, "along c": 7.94}, "birefringence_at_long_wavelengths": 0.567, "birefringence_at_589_nm": 2.682, "abbe_number": null, "onset_of_direct_absorption_at_1_per_μm_eV": 0.92, "onset_above_band_gap_eV": 0.09, "onset_of_direct_absorption_at_10_per_μm_eV": 1.12, "direct_absorption_at_589_nm_per_μm": 84, "efficiency_of_an_ideal_solar_cell_0.5_μm_thick_by_direct_absorption_percent": 26.0}, "structure": {"cell": {"a": 3.82, "c": 37.699}, "sites": [["Ge", "3a", 0, 0, 0], ["As", "6c", 0, 0, 0.4239], ["Se", "6c", 0, 0, 0.1282], ["Se", "6c", 0, 0, 0.2896]], "relaxed_in": "r²SCAN+rVV10", "starting_structure": "a calculated one, made by putting other elements into a structure from the Materials Project or the Crystallography Open Database and relaxing it with the learned potential PET-OMat"}, "ground_state": {"method": "r²SCAN+rVV10", "program": "dft", "energy_above_hull_meV_per_atom": 73, "magnetic_order": "none"}, "notes_on_the_results": {"notes": ["Every transition is moved up by 0.19 eV, which makes the least direct gap 0.85 eV, as in HSE06. The band gap in HSE06 is 0.83 eV, and without phonons nothing is absorbed between the two.", "The transition across r²SCAN+rVV10's least direct gap, at the zone-boundary point k = (0, 0, 1.5), is weak: its Kane energy 2|p|²/m is 0.52 eV, as a mean over polarisations (0.00 across c and 1.6 along c). The first transition at that point whose mean Kane energy is 1 eV or more lies 0.34 eV higher.", "The polarisations' onsets lie close together: their spread, from where one reaches 1 per μm to where all do, is 0.01 eV.", "Up to 8 eV, the mean ε₂, smoothed, has peaks of 54 at 2.2 eV and 3.1 at 7.2 eV.", "Light of 589 nm lies above the direct gap, so the index there is the real part of a complex one, which we haven't tested and which can change fast with the wavelength. The mean index doesn't rise from 656 nm to 486, where it is 6.51 and 4.22, so it has no Abbe number.", "Sunlight (AM1.5G) offers 52.8 mA/cm² above the band gap of 0.83 eV, of which a film 500 nm thick on a mirror, with no reflection at its front, absorbs 51.7. With only the radiative loss of a perfect absorber with that gap, a film's efficiency would be 26.0%.", "Spin–orbit coupling, which is left out, narrows the band gap by 0.07 eV, and may move the onsets by as much.", "The onsets share the error of HSE06's gap. In our tests on 27 semiconductors to which it gave under 1 eV, HSE06 missed the measured gap by 0.2 eV on average.", "The remaining notes are on the crystal's structure and ground state.", "At its size, the gap in r²SCAN+rVV10 is typically 20 to 40% too narrow, by our tests, and can be under half the real one."]}, "run_times": {"this_property": ["HSE06 single point with band energies (7 atoms, 98 k-points, bands at 7 k-points): 1.7 min on 16 vCPUs (AMD EPYC).", "r²SCAN+rVV10 single point with independent-particle optics, 2 runs (7 atoms, 256 k-points): 12 s (1 k-point for the optics, 11 empty bands) and 2.8 min (31 empty bands) on 4 vCPUs (AMD EPYC).", "Together these used 40 vCPU-minutes."]}}